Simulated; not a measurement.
{"formula": "Ti3IrPtIn3", "space_group": "P-6", "property": "surface energy and work function", "of": {"face": "(0 0 0 1)", "termination": "half a plane of Ti, with IrPtIn3 at 1.51 Å beneath it as cut"}, "method": {"name": "r²SCAN on a slab", "program": "dft", "known_error": "In our r²SCAN tests on four faces of Fe and Ni, work functions were 0.25 to 1.0 eV too low, and Fe's mean surface energy matched measurement; other magnets' are untested."}, "notes": ["The slab was started in the crystal's magnetic order, and no other was tried at the face.", "The surface stress is rough: in our test on one face of a metal, it went from 0.8 to 1.9 N/m with the mesh and the thickness.", "The moments are sizes, for each element's outermost atoms, however deep those lie. Each is within a sphere whose radius is about 0.4 of its atom's shortest bond, so a change in that bond at the face changes the value by that alone.", "The cut leaves half of one plane on each side, and a face that ends in a whole plane can have very different values.", "The slab is bare and stoichiometric. A learned potential (PET-OMat) chose its cut and starting positions, from which r²SCAN relaxed it. A reconstruction may have been missed, and no other thickness was tried.", "The values leave out spin–orbit coupling."], "caution": "The crystal's structure or ground state is in some doubt; see the notes after the results.", "values": {"surface_energy_J_per_m2": 1.55, "work_function_eV": 3.48, "tensile_surface_stress_averaged_over_directions_N_per_m": 0.6, "outer_atoms_move_out_from_slab_middle_A": {"Ti": -0.32}, "moment_within_spheres_of_topmost_atoms_μB": {"Ti": 0.81}, "their_moment_within_spheres_in_the_crystal_μB": {"Ti": {"least": 0, "greatest": 0.37}}}, "structure": {"cell": {"a": 7.389, "c": 3.025}, "sites": [["Ti", "3j", 0.0744, 0.3245, 0], ["Ir", "1b", 0, 0, 0.5], ["Pt", "1d", "1/3", "2/3", 0.5], ["In", "3k", 0.4316, 0.3361, 0.5]], "relaxed_in": "r²SCAN", "starting_structure": "a calculated one from the Open Quantum Materials Database", "slab": {"atoms": 64, "thickness_A": 12.1, "surface_cell": {"a": 7.41, "b": 12.77, "gamma": 90.1}}}, "ground_state": {"method": "r²SCAN", "program": "dft", "energy_above_hull_meV_per_atom": 2, "magnetic_order": "ferrimagnetic", "kind_of_order_is_decided_in_this_method": false}, "notes_on_the_results": {"notes": ["The cut breaks 19.0 Ti–In (3.00 to 3.08 Å), 6.3 In–In (3.02 Å), 6.3 Ti–Ir (2.61 to 2.67 Å), 6.3 Ti–Pt (2.73 to 2.75 Å), 6.3 Ti–Ti (3.02 Å), 2.1 Ir–Ir (3.02 Å) and 2.1 Pt–Pt (3.02 Å) bonds per nm², for the two new faces together.", "Another cut of this face gives 1.61 J/m², as the mean of its two sides.", "The remaining notes are on the crystal's structure and ground state.", "DFT often gives a metal weak moments that the real one lacks, so this one's may not be real.", "In its magnetic order, a distortion strains the crystal by up to 0.3% and shifts atoms by up to 0.03 Å, which is averaged out in the structure that is given."]}, "run_times": {"this_property": ["The learned potential PET-OMat, first guess at the structure, which DFT may not use (8 atoms): 11 s on 4 vCPUs (AMD EPYC).", "The learned potential PET-OMat, screening and relaxations of candidate slabs, 3 runs (at most 96 atoms): from 50 s (1 face) to 2.9 min (10 faces) on 16 vCPUs (AMD EPYC), summing to 4.7 min.", "r²SCAN relaxation in a fixed cell, 6 runs (spin-polarised, cell with vacuum): from 1.7 min (16 atoms, 60 k-points, 6 steps) to 33 min (48 atoms, 24 k-points, 6 steps) on 16 vCPUs (Intel Xeon), summing to 62 min.", "r²SCAN single point, 12 runs (spin-polarised): from 59 s (8 atoms, 1,584 k-points) to 13 min (64 atoms, 40 k-points, cell with vacuum) on 16 vCPUs, summing to 56 min.", "Together these used 33 vCPU-hours.", "These runs were for 6 cuts of its faces together."]}}